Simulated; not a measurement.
{"formula": "AlSiCN", "space_group": "P3m1", "property": "surface energy and band edges", "of": {"face": "(1 0 -1 1)", "terminations": ["Al, with N at 1.09 Å beneath it as cut", "Si, with C at 0.52 Å beneath it as cut"]}, "method": {"name": "r²SCAN on a slab, with HSE06 for the band edges that are marked so", "program": "dft", "known_error": "We haven't tested such a face's values against measurement."}, "notes": ["The surface stress is rough: in our test on one face of a metal, it went from 0.8 to 1.9 N/m with the mesh and the thickness.", "The cut breaks 5.7 Al–C (2.00 Å), 5.7 Al–N (1.90 Å) and 5.7 Si–C (1.87 Å) bonds per nm², for the two new faces together.", "The slab's two sides differ, so its energy and stress are their means, and any pair of numbers is in the order of the terminations.", "The slab is bare and stoichiometric. A learned potential (PET-OMat) chose its cut and starting positions, from which r²SCAN relaxed it, with its middle held. A reconstruction may have been missed.", "The remaining notes are on the crystal's structure and ground state.", "The gap in r²SCAN is typically 20 to 30% too narrow, by our tests."], "caution": "Some of these results are doubtful; see the notes after them.", "values": {"mean_surface_energy_J_per_m2": 3.25, "ionisation_energy_eV": null, "electron_affinity_eV": null, "mean_tensile_surface_stress_averaged_over_directions_N_per_m": -1.0, "outer_atoms_move_out_from_slab_middle_A": [{"Al": -0.29}, {"Si": -0.37}]}, "structure": {"cell": {"a": 3.091, "c": 5.022}, "sites": [["Al", "1a", 0, 0, 0], ["Si", "1b", "1/3", "2/3", 0.4894], ["C", "1a", 0, 0, 0.6011], ["N", "1b", "1/3", "2/3", 0.1293]], "relaxed_in": "r²SCAN", "starting_structure": "a calculated one from the Materials Project", "slab": {"atoms": 40, "thickness_A": 23.6, "surface_cell": {"a": 3.09, "b": 5.9, "gamma": 74.8}}}, "ground_state": {"method": "r²SCAN", "program": "dft", "energy_above_hull_meV_per_atom": 38, "magnetic_order": "none"}, "notes_on_the_results": {"notes": ["Once relaxed, the slab seems to have an electric field inside, which tilts its levels from one face to the other. So its levels are unreliable, and aren't given as values.", "Relaxing forms new Al–C bonds of 2.00 Å in place of severed ones.", "It moves Al atoms by up to 1.1 Å, so the values are of a face that has rearranged, and may no longer end as it was cut.", "The slab has no gap, because its faces have states of their own or charge passes between them. Moments or a larger reconstruction could open a gap and lower the energy."]}, "run_times": {"this_property": ["The learned potential PET-OMat, first guess at the structure, which DFT may not use (4 atoms): 9 s on 4 vCPUs (Intel Xeon).", "The learned potential PET-OMat, screening and relaxations of candidate slabs, 5 runs (at most 128 atoms): from 24 s (1 face) to 3.6 min (12 faces) on 16 vCPUs, summing to 7.2 min.", "r²SCAN single point, 10 runs: from 4 s (4 atoms, 252 k-points) to 42 s (32 atoms, 28 k-points, cell with vacuum) on 4 vCPUs, summing to 3.2 min.", "r²SCAN single point, 15 runs: from 15 s (44 atoms, 16 k-points, cell with vacuum) to 78 s (80 atoms, 90 k-points, cell with vacuum) on 16 vCPUs, summing to 9.2 min.", "r²SCAN single point, 4 runs: from 4 s (4 atoms, 256 k-points) to 49 s (4 atoms, 4,950 k-points) on 4 vCPUs, summing to 2.0 min.", "r²SCAN relaxation in a fixed cell, 4 runs (cell with vacuum): from 10 s (44 atoms, 12 k-points, 4 steps) to 43 s (28 atoms, 84 k-points, 3 steps) on 16 vCPUs, summing to 1.8 min.", "HSE06 single point with band energies (4 atoms, 144 k-points, bands at 3 k-points): 6 s on 16 vCPUs (Intel Xeon).", "r²SCAN single point with band energies, 2 runs (4 atoms, bands at 1 k-point): 3 s (196 k-points) and 5 s (144 k-points) on 4 vCPUs.", "r²SCAN single point with band energies (44 atoms, 16 k-points, bands at 38 k-points, cell with vacuum): 18 s on 16 vCPUs (AMD EPYC).", "HSE06 single point, 2 runs (28 atoms, cell with vacuum): 11 s (9 k-points) and 29 s (28 k-points) on 16 vCPUs (AMD EPYC).", "r²SCAN relaxation in a fixed cell (28 atoms, 12 k-points, cell with vacuum, 5 steps): 26 s on 4 vCPUs (Intel Xeon Platinum 8488C).", "Together these used 5.5 vCPU-hours.", "These runs were for 7 cuts of its faces together."]}}